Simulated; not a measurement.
{"formula": "Bi2Te3", "space_group": "R-3m", "property": "the optical frequencies, with the atoms that move in each", "method": {"name": "lattice dynamics at Γ, starting from the crystal as relaxed in BLYP", "program": "our DFT code", "run_in": "BLYP", "as_run": ["Our DFT code calculated the vibrations at Γ by perturbation theory in BLYP, for the relaxed crystal."], "in_general": "The harmonic frequencies at the zone centre of the primitive cell are calculated in the ground state's own method and magnetic order, for a metal or an insulator. They leave out the longitudinal shift, anharmonicity and the rest of the zone, so they can't show that a crystal is stable. Against 15 or more crystals' measurements, r²SCAN's and HSE06's highest frequency was typically 2 or 3% off, more if soft. Our DFT code gives the force constants, or VASP the forces on displaced atoms, from which our own scripts take them. The scripts impose the crystal's symmetry and the acoustic sum rule, and find the modes."}, "notes": ["Our DFT code calculated the vibrations at Γ by perturbation theory in BLYP, for the relaxed crystal."], "caution": "Some of these results are doubtful; see the notes after them.", "structure": {"cell": {"a": 4.562, "c": 49.289}, "sites": [["Bi", "6c", 0, 0, 0.3762], ["Te", "3a", 0, 0, 0], ["Te", "6c", 0, 0, 0.2558]], "relaxed_in": "BLYP", "starting_structure": "a measured one from the Crystallography Open Database"}, "values": {"lowest_optical_vibration_at_Γ_in_cm⁻¹": 31, "highest_vibration_at_Γ_without_the_longitudinal_shift_in_cm⁻¹": 130}, "notes_on_the_results": {"notes": ["Optical vibrations at Γ in cm⁻¹, each with the element that has the largest share of its kinetic energy: 31 (×2, 71% Bi), 41 (×2, 58% Te), 49 (55% Bi), 91 (×2, 94% Te), 94 (×2, 71% Te), 103 (98% Te), 125 (54% Te), 130 (55% Te). In a polar crystal these are the transverse frequencies.", "Each element's frequency in cm⁻¹, if one of its atoms moved in every primitive cell, all in step, with the other atoms held, as a root mean square over sites and directions: Bi 65 and Te 82. The root mean square of all the frequencies at Γ, with the three acoustic ones as zero, is 75 cm⁻¹."], "on_the_method": {"caveats": ["Its layers, chains or molecules are all but unbound in this functional, so its volume probably depends on where the relaxation stopped."]}}, "run_times": {"this_calculation": ["Our DFT code, BLYP DFPT Γ-point phonons with their ground state, 2 runs (5 atoms): 62 s (100 k-points) and 9.3 min (361 k-points) on 16 vCPUs (Intel Xeon)."]}}